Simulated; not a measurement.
{"step": "C• + H₂ → C–H + H", "site": "a dangling bond on C, backed by three C", "place": "0.7 Å into the diamond from interface 1, diamond(111) under SiO₂", "stack": "SiO₂ on diamond(111)", "series": ["the step X• + H₂ → X–H + H (X is the site's own atom), at the dangling bonds in a stack of SiO₂ on diamond(111)"], "model": "The clean cell has 294 atoms and is 10.1 × 11.0 Å in the plane. It repeats 10 Å of diamond and 10 Å of amorphous SiO₂, with no vacuum. In the plane the diamond has r²SCAN's lattice constant (a = 3.560 Å). The film is one small, fully bonded network of about 2.2 g/cm³, which stands in for the glass. Each face has 18 C–O bonds to the film. In r²SCAN the oxide's conduction band lies under the diamond's. The cell is one of 48 networks that were annealed by switching bonds under a model of springs, with four H atoms on chosen sorts of site. The learned potential PET-MAD relaxed the lowest, and r²SCAN chose among eight for a low energy, a clean gap, a small field in the channel and a usual density. The cell was aged until 47 anneals and pushes with PET-MAD proposed nothing that r²SCAN put 0.01 eV lower. r²SCAN then relaxed its atoms and its period. A real interface has many local structures, and this is only one.", "method": "Plane-wave PAW DFT in our DFT code, with waves that fade out about a cutoff of 510 eV and end at 561, the one k-point (¼, ¼, ¼) and 0.01 eV of Gaussian smearing. A model of springs sketched routes for this step, with its possible partners and the sides from which they meet. PET-MAD and another learned potential followed those, and proposed 3 routes. The meta-GGA r²SCAN took a single point at each one's top, and relaxed the ends of the lowest 1, with all atoms free in a fixed lattice. It ran a climbing-image nudged elastic band of five inner images on 1 of them. The screened hybrid HSE06 then relaxed that route's ends and band again. The values in the double range-separated hybrid HISS and the long-range corrected hybrid LC-ωPBE are single points on HSE06's structures. The values in r²SCAN+rVV10 and the GGA RPBE are single points on r²SCAN's structures. The periodic images of each stage's fitted dipole are removed by this study's own model of layered dielectrics. Every functional's start, top and end were solved with a search for lower electronic states. This is one step at one site of one model, and another mechanism can be lower. The energies have no vibrations, tunnelling or temperature.", "known_errors": "Against 10 measured activation energies of H₂'s reaction with dangling bonds and of the H's loss, with zero-point terms, HSE06 was 0.35 eV off on average (16% of their size). That missed our marks, but beat predicting no change between like cases. The others' mean misses were: HISS 0.36 eV (17%), r²SCAN 0.39 eV (18%). At the Si and Ge of a channel, its barriers counted from H₂ in the gas were on average 0.33 eV too low (21%), and its energies to free an H atom 0.48 eV too high (18%). Some of the measured barriers count from H₂ dissolved in the oxide, which could move that first error by 0.1 eV (6%) either way. Those are all in Si, SiGe, SiC or SiO₂, and no other material's, passivant's or step's energy was checked. In 162 cases drawn at random, a wider search from another seed found a top over 0.1 eV lower in r²SCAN for 11, by up to 1.05 eV (65% of its barrier). In 124 cases, VASP's r²SCAN barrier on the same structures differed by 0.01 eV on average (0.9%). A site alone was relaxed once from the clean stack's structure, with no search for lower forms. ", "conventions": "The reaction energy is the end's less the start's. Each is this route's own local minimum, with the reactants or the products side by side, and their lowest form can lie well under it. Atoms keep their numbers in the clean stack, but for added ones and the site's own H, which follow those, and z runs across the layers. Each near atom is given in one periodic image, so a bond may cross the cell's edge. An IAO charge is an atom's charge in our DFT code's intrinsic atomic orbitals.", "bonds_in_HSE06": {"broken": ["H295–H296"], "formed": ["C195–H295"]}, "barrier_eV": {"HSE06": 0.54, "HISS": 0.61, "LC-ωPBE": 0.62, "r²SCAN": 0.55, "r²SCAN+rVV10": 0.53, "RPBE": 0.58}, "reverse_barrier_eV": {"HSE06": 0.56, "HISS": 0.66, "LC-ωPBE": 0.72, "r²SCAN": 0.45, "r²SCAN+rVV10": 0.46, "RPBE": 0.4}, "reaction_energy_eV": {"HSE06": -0.02, "HISS": -0.05, "LC-ωPBE": -0.1, "r²SCAN": 0.1, "r²SCAN+rVV10": 0.07, "RPBE": 0.17}, "eV over the neutral dangling bond alone and H₂ in the gas": {"start": {"HSE06": 0.11, "HISS": 0.08, "LC-ωPBE": 0.1, "r²SCAN": 0.01, "r²SCAN+rVV10": -0.12, "RPBE": 0.33}, "top": {"HSE06": 0.65, "HISS": 0.69, "LC-ωPBE": 0.72, "r²SCAN": 0.55, "r²SCAN+rVV10": 0.41, "RPBE": 0.91}, "end": {"HSE06": 0.09, "HISS": 0.03, "LC-ωPBE": -0.01, "r²SCAN": 0.1, "r²SCAN+rVV10": -0.05, "RPBE": 0.5}}, "eV over the neutral passivated site alone and a free H atom": {"start": {"HSE06": 0.09, "HISS": 0.11, "LC-ωPBE": 0.17, "r²SCAN": -0.19, "r²SCAN+rVV10": -0.27, "RPBE": 0.04}, "top": {"HSE06": 0.63, "HISS": 0.72, "LC-ωPBE": 0.79, "r²SCAN": 0.35, "r²SCAN+rVV10": 0.27, "RPBE": 0.61}, "end": {"HSE06": 0.08, "HISS": 0.06, "LC-ωPBE": 0.07, "r²SCAN": -0.09, "r²SCAN+rVV10": -0.19, "RPBE": 0.21}}, "reaction_energy_between_the_separated_parts_eV": {"HSE06": 0.02, "HISS": -0.03, "LC-ωPBE": -0.07, "r²SCAN": 0.2, "r²SCAN+rVV10": 0.15, "RPBE": 0.29}, "agreement_of_the_functionals": {"spread_of_the_barrier": "0.09 eV, or 17% of HSE06's barrier", "all_give_the_reaction_energy_one_sign": false}, "paths": {"HSE06": {"distance_along_it_angstrom": [0.0, 0.48, 0.92, 1.81, 2.19, 2.58, 2.96], "uncorrected_energy_eV": [0.0, 0.04, 0.16, 0.54, 0.14, 0.01, -0.02], "lengths_angstrom": {"C195–H295": [2.87, 2.52, 2.21, 1.47, 1.1, 1.09, 1.09], "H295–H296": [0.74, 0.74, 0.75, 0.85, 1.36, 1.76, 2.13]}}, "r²SCAN": {"distance_along_it_angstrom": [0.0, 0.44, 0.88, 1.39, 1.79, 2.24, 2.8], "uncorrected_energy_eV": [0.0, 0.04, 0.15, 0.38, 0.55, 0.17, 0.1], "lengths_angstrom": {"C195–H295": [2.84, 2.52, 2.21, 1.85, 1.46, 1.1, 1.09], "H295–H296": [0.74, 0.74, 0.75, 0.76, 0.86, 1.49, 2.05]}}}, "hydrogen's_vibrations_in_r²SCAN": {"moving_atoms_with_all_others_held": ["H295", "H296"], "harmonic_modes_per_cm": {"start": [281, 307, 315, 397, 421, 4390], "top": ["965i", 589, 603, 1053, 1059, 2056], "end": [233, 296, 340, 1215, 1222, 2998], "H₂ in the gas": [4437]}, "zero_point_energy_to_add_eV": {"barrier": {"H": -0.047, "D": -0.033}, "top_over_H₂_in_the_gas": {"H": 0.06, "D": 0.04}, "reverse_barrier": {"H": -0.059, "D": -0.041}, "reaction_energy": {"H": 0.012, "D": 0.008}}}, "rates": {"about": "Estimates as (kT/h) exp(−barrier/kT), with any zero-point term above, and with no entropy or tunnelling. They are for atoms that already lie as at that end, so the supply of a reactant isn't in them. A barrier under 0.15 eV has none, nor has a path with no top between its ends, or an end that is held or that lies over a dip. The isotope ratio is from the harmonic partition functions of the modes above. An error of 0.1 eV is a factor of 18 at 125 °C, and of 6 at 400 °C.", "forward at 125 °C": {"log10_per_second": {"HSE06": 6.7, "HISS": 5.8, "LC-ωPBE": 5.7, "r²SCAN": 6.6, "r²SCAN+rVV10": 6.8, "RPBE": 6.2}, "spread_in_decades": 1.1, "rate_over_that_with_D_for_every_moving_H": 2.8}, "forward at 400 °C": {"log10_per_second": {"HSE06": 9.5, "HISS": 8.9, "LC-ωPBE": 8.9, "r²SCAN": 9.4, "r²SCAN+rVV10": 9.5, "RPBE": 9.2}, "spread_in_decades": 0.6, "rate_over_that_with_D_for_every_moving_H": 2.3}, "reverse at 125 °C": {"log10_per_second": {"HSE06": 6.6, "HISS": 5.3, "LC-ωPBE": 4.6, "r²SCAN": 8.0, "r²SCAN+rVV10": 7.8, "RPBE": 8.6}, "spread_in_decades": 4.0, "rate_over_that_with_D_for_every_moving_H": 2.4}, "reverse at 400 °C": {"log10_per_second": {"HSE06": 9.4, "HISS": 8.6, "LC-ωPBE": 8.2, "r²SCAN": 10.2, "r²SCAN+rVV10": 10.1, "RPBE": 10.6}, "spread_in_decades": 2.4, "rate_over_that_with_D_for_every_moving_H": 1.9}}, "electrons_in_HSE06": {"gap of diamond, eV": 5.29, "start": {"iao_charges": {"H295": 0.01, "H296": -0.01, "C195": 0.0}, "hirshfeld_spins": {"C195": 0.61}, "localised orbitals over the valence edge of diamond": [{"eV": -0.25, "spin": "up", "filling": 1.0, "largest_shares": {"C195": 0.43}}, {"eV": 3.22, "spin": "down", "filling": 0.0, "largest_shares": {"C195": 0.56}}]}, "top": {"iao_charges": {"H295": 0.06, "H296": -0.01, "C195": -0.04}, "hirshfeld_spins": {"C195": 0.39, "H296": 0.26, "H295": 0.06}, "localised orbitals over the valence edge of diamond": [{"eV": 0.04, "spin": "up", "filling": 1.0, "largest_shares": {"C195": 0.28, "H296": 0.25, "H295": 0.09}}, {"eV": 2.8, "spin": "down", "filling": 0.0, "largest_shares": {"C195": 0.31, "H296": 0.3, "H295": 0.1}}]}, "end": {"iao_charges": {"H295": 0.18, "H296": 0.02, "C195": -0.15}, "hirshfeld_spins": {"H296": 0.77}, "localised orbitals over the valence edge of diamond": [{"eV": 3.64, "spin": "down", "filling": 0.0, "largest_shares": {"H296": 0.59}}]}}, "ends_in_HSE06": {"start": [{"atom": "H295", "bonds_angstrom": {"H296": 0.743}}, {"atom": "H296", "bonds_angstrom": {"H295": 0.743}}, {"atom": "C195", "bonds_angstrom": {"C170": 1.494, "C179": 1.496, "C169": 1.498}, "bond_angles_degrees": [113.8, 113.9, 114.0]}], "end": [{"atom": "H295", "bonds_angstrom": {"C195": 1.085}}, {"atom": "H296", "bonds_angstrom": {}}, {"atom": "C195", "bonds_angstrom": {"H295": 1.085, "C170": 1.525, "C179": 1.527, "C169": 1.529}, "bond_angles_degrees": [108.6, 108.6, 108.7, 110.2, 110.3, 110.4]}]}, "near_atoms_in_HSE06_angstrom": {"start": {"H296": [-0.01, -0.04, 1.21], "H295": [0.02, 0.1, 0.48], "C195": [0.0, 0.0, -2.38], "O292": [-2.45, 0.0, -0.82], "O276": [2.46, 0.01, -0.81], "O262": [-1.23, 2.13, -0.83], "O263": [-1.19, -2.16, -0.86], "O240": [1.27, 2.12, -0.84], "O252": [1.19, -2.16, -0.87], "O268": [2.24, -1.58, 1.41], "C170": [-1.25, 0.72, -2.76], "C179": [1.26, 0.72, -2.75], "C169": [0.0, -1.45, -2.78], "C189": [-2.5, 0.0, -2.24], "C184": [2.51, 0.0, -2.22], "C200": [-1.25, 2.17, -2.24], "C196": [1.27, 2.17, -2.24], "C187": [-1.24, -2.18, -2.25], "C197": [1.25, -2.18, -2.26], "O264": [-1.77, 1.61, 2.42], "O242": [0.58, -1.3, 3.56], "C159": [1.27, 0.73, -4.3], "C150": [-1.26, 0.73, -4.31], "C149": [0.0, -1.46, -4.31]}, "top, those over 0.1 Å from the start": {"H296": [0.0, 0.0, 0.0], "H295": [0.0, -0.01, -0.85]}, "end, those over 0.1 Å from the start": {"H296": [0.03, 0.07, 0.93], "H295": [0.0, -0.01, -1.2], "C195": [0.0, 0.0, -2.28]}}, "run_times": ["r²SCAN relaxation in our DFT code (294 atoms): 35 s on 16 vCPUs (AMD EPYC).", "r²SCAN single point with a search for lower states in our DFT code, 5 runs (293 to 295 atoms): 80 to 384 s each on 16 vCPUs (AMD EPYC, Intel Xeon).", "sketches of the reaction's routes from a model of springs: 6 s on 2 vCPUs (AMD EPYC).", "searches for saddles and their ends with a learned potential, and not DFT (295 atoms): 23 s on one shared H100.", "r²SCAN single point in our DFT code, 3 runs (295 atoms): 63 to 82 s each on 16 vCPUs (AMD EPYC, Intel Xeon 6975P-C).", "r²SCAN relaxation of a reaction's end in our DFT code, 3 runs (293 to 295 atoms): 64 to 194 s each on 16 vCPUs (AMD EPYC, Intel Xeon).", "search of the reaction's routes with the learned potential PET-MAD (295 atoms): 1,951 s on 16 vCPUs (AMD EPYC).", "r²SCAN elastic band in our DFT code (295 atoms): 751 s on 16 vCPUs (AMD EPYC).", "HSE06 relaxation in our DFT code (294 atoms): 226 s on 16 vCPUs (AMD EPYC).", "HSE06 single point with a search for lower states in our DFT code (294 atoms): 32 s on one H200.", "HSE06 relaxation of a reaction's end in our DFT code (295 atoms): 377 s on 16 vCPUs (AMD EPYC).", "HSE06 relaxation of a reaction's end in our DFT code, 2 runs (293 to 295 atoms): 16 to 23 s each on one H100.", "HSE06 elastic band in our DFT code (295 atoms): 4,492 s on 32 vCPUs (Intel Xeon).", "HSE06 single point with a search for lower states in our DFT code, 4 runs (293 to 295 atoms): 30 to 34 s each on one H100.", "HISS single point with a search for lower states in our DFT code, 4 runs (293 to 295 atoms): 50 to 73 s each on one H100.", "HISS single point with a search for lower states in our DFT code (294 atoms): 50 s on one H200.", "RPBE single point with a search for lower states in our DFT code, 5 runs (293 to 295 atoms): 72 to 178 s each on 16 vCPUs (AMD EPYC, Intel Xeon).", "r²SCAN+rVV10 single point with a search for lower states in our DFT code, 5 runs (293 to 295 atoms): 117 to 388 s each on 16 vCPUs (AMD EPYC, Intel Xeon).", "LC-ωPBE single point with a search for lower states in our DFT code, 4 runs (293 to 295 atoms): 60 to 77 s each on one H100.", "LC-ωPBE single point with a search for lower states in our DFT code (294 atoms): 4,304 s on 16 vCPUs (AMD EPYC 9755).", "r²SCAN displacements of hydrogen in our DFT code, 3 runs (295 atoms): 379 to 670 s each on 16 vCPUs (AMD EPYC, Intel Xeon)."]}